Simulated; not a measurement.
{"subject": "InGaZnO₄ with Zr on 6.25% of the In sites (7.7×10²⁰ cm⁻³)", "series": ["Dopants on 6.25% of the In sites of InGaZnO₄ (7.7×10²⁰ cm⁻³)", "Zr on In in InGaZnO₄"], "host": {"name": "InGaZnO₄", "space_group": "R3m", "conventional_vectors_ang": {"a": [-1.655, 2.867, 0.0], "b": [3.311, 0.0, 0.0], "c": [0.0, 0.0, -25.765]}, "about": "Its lattice was relaxed beforehand in our DFT code, with r²SCAN. It's a crystal with its Ga and Zn in separate layers. Real IGZO has those mixed, and in transistors is mostly amorphous.", "conduction_edge_at": "Γ", "valence_edge_at": "0.33 of the way from Γ to Z"}, "cell": {"about": "One neutral dopant in a periodic cell with the undoped lattice, so the dopants form an ordered array, all of them substitutional, with no pairs, clusters or compensating defects. It doesn't show whether so much can be dissolved, or how much of it would be active in a real sample. In particular, one neutral dopant can't form a negative DX centre by taking another's electron.", "formula": "Zn16In15Ga16O64Zr", "nearest_dopants_apart_ang": 11.5, "vectors_ang": [[-6.621, 3.823, 8.588], [6.621, 3.823, 8.588], [0.0, 7.646, -8.588]]}, "structure": {"method": "r²SCAN in VASP 6.6.1 (our patched build), on a k-mesh of 3×3×3, through Γ, with our own optimiser. PBEsol first relaxed 6 starts with no symmetry in a cell of 63 atoms: the dopant on its site, with its neighbours moved out or in, with a bond broken in either of two ways, and shaken. r²SCAN then relaxed the lowest few there, each with the symmetry that it nearly had, and the best once more with no symmetry and a bond stretched. The lowest, and up to three others that might be lower at this concentration, were then relaxed in this cell. A form with less symmetry is taken only if it's lower by about 0.03 eV. In r²SCAN, a dopant whose valence differs from the replaced atom's began with a moment, and unless one is given lost it, or was lower without it. A hybrid's own relaxation, which wasn't run, might trap a carrier that this leaves free.", "site": "In site, beside 6 O", "point_group": "3m", "keeps_the_site's_symmetry": true, "dopant's_move_ang": 0.24, "bonds_ang": ["O 2.109", "O 2.109", "O 2.109", "O 2.176", "O 2.176", "O 2.176"], "the_replaced_atom's_bonds_ang": ["O 2.185", "O 2.185", "O 2.185", "O 2.191", "O 2.191", "O 2.191"], "atoms_near_the_dopant_ang": ["Zr 0.000 0.000 0.000", "O 1.681 -0.971 -0.824", "O 0.000 1.941 -0.824", "O -1.681 -0.971 -0.824", "O 1.549 0.894 1.239", "O 0.000 -1.789 1.239", "O -1.549 0.894 1.239", "O 0.000 0.000 -2.546", "In 1.668 2.892 0.276", "In -1.670 -2.890 0.276", "In -1.668 2.892 0.276", "In -3.338 -0.002 0.276", "In 1.670 -2.890 0.276", "In 3.338 -0.002 0.276", "Ga 1.673 -0.966 -2.802", "Ga 0.000 1.932 -2.802", "Ga -1.674 -0.966 -2.802", "Zn 1.638 0.946 3.233", "Zn 0.000 -1.892 3.233", "Zn -1.638 0.946 3.233", "O 0.000 0.000 3.835", "O 3.282 1.895 -0.812", "O 0.000 -3.790 -0.812", "O -3.282 1.895 -0.812", "O 0.000 3.819 1.309", "O 3.308 -1.910 1.309", "O -3.308 -1.910 1.309"]}, "lattice_strain": {"method": "r²SCAN in VASP 6.6.1 (our patched build): the doped cell's stress, less the undoped cell's and corrected for the plane waves' cutoff and the forces left on its atoms, over the host's stiffness. This is the strain that would free the cell, to first order, averaged over the dopant's orientations. It includes the free carriers' own effect. The bands below are at the undoped lattice, and the gap's further change is the undoped host's under this strain, in r²SCAN.", "known_error": "Against measured lattices, for 17 dopants in Si, Ge, diamond, GaAs, GaSb and two oxides, the median error in the strain over the dopants' density was 0.25 Å³, or 9%, with every sign right, which passed our check. In those oxides, Nb's in SrTiO₃ was 1% too large, and Sn's in In₂O₃ 37% too small. It has no layered host.", "mean_linear_strain_percent": 0.108, "by_axis_percent": {"across c": 0.171, "along c": -0.017}, "linear_strain_over_the_dopants'_density_ang3": 1.41, "gap's_further_change_eV": -0.009}, "bands": {"method": "Each method is a self-consistent run in VASP 6.6.1 (our patched build) on the structure above, with a Gaussian smearing of 0.08 eV and no spin–orbit coupling. Our own script unfolds its orbitals by projecting them on the host's Bloch states. A doped cell's band edge is where most of the weight of the host's edge state has gone, so the dopant's own states may lie in the gap beyond it. Where the dopant splits degenerate states, an edge or valley is the mean of those that fold onto one k-point of the cell. Changes are from the same cell with no dopant, and an edge's own shift is against the mean potential at the cores of the host's atoms beyond the dopant's neighbours. A share on an atom is that of the weight within all the atoms' spheres. Carriers count as free where over half of their orbital (or 35%, if that gives a whole number of them) lies on the host's few states nearest the edge, or nearly all on its nearest dozen, and the edge itself holds some. Two filled orbitals that share one such state evenly count as one. The plane waves reach 430 eV, with the PAW files Ga_d_GW, In_d_GW, O_GW, Zn_GW and Zr_sv. The undoped host's Fermi surface for that many carriers comes from fine k-meshes of its primitive cell, in the same method, at 0 K, and gives the rigid bands' values. The unfolded band's shift and slope at one pair of k-points then give the values with the dopant, and those with the same carriers in a uniform background in its place. Those points lie away from the array's Bragg planes, on HSE06's surface for the nearest of 0.5, 1, 2 or 3 carriers in the cell. An ordered array also slows an orbital just by mixing in the host's states that it folds nearby, as a random alloy wouldn't. So the slope is divided by that which the same mixture of up to 14 of the nearest would have in the rigid bands. The Fermi level and the edges keep the array's repulsion between those states, except among nearly level ones, whose mean is taken. The optical mass is ne²/ε₀ωp², with ωp unscreened, so a measured plasma edge lies lower by about √ε∞. It has no enhancement by phonons. None of these functionals has the carriers' dynamical screening, which narrows a real doped crystal's gap, and only the hybrid has part of their exchange. The absorption edge is the lowest vertical transition that the carriers don't block, whether or not it's allowed, with no excitons or band tails. The band that holds no carriers is taken to shift as its edge does. The array folds host states near the conduction edge onto each other, and the dopant's self-consistent potential mixes them. The scattering potential is the root-mean-square matrix element between those that first become nearly level, about 1.09 eV from the edge and 0.60 Å⁻¹ apart, times the cell's volume. Where a second band is nearly level at the same wavevector, the mean includes the element with it too, which may be zero by symmetry. In the Born approximation the rate of scattering between them goes as its square. It isn't a mobility, and says nothing of scattering between other states. It's left out where the dopant mixes them strongly with further levels. Levels are from the doped cell's valence edge, and their ranges are over the k-points that were run. The dopant's own are the states with over a quarter of their weight on it, within the energies that were looked at.", "known_error": "The masses missed our check against measured plasma energies: for 10 pairs of host and dopant, HSE06's median error was 32%, and the meta-GGAs' 19 to 34%. In HSE06, Mo in In₂O₃ got no mass, and counts as a miss. P in Ge was within 1%, Sn in In₂O₃ about 10% too light, C in GaAs 45% too heavy, and Nb in SrTiO₃ 65% too light. Two labs' masses for Al in ZnO themselves differ by a factor of 1.8. The rise of the absorption edge, or of the Fermi level over the valence edge, missed our check: for 10 donors in oxides and GaN, HSE06's was always above the measured one, by a median of 0.24 eV, or 82%, and the meta-GGAs' by 0.23 to 0.29 eV. It had the right order in 39 of the 41 pairs of one lab's samples that differ by over 0.05 eV. The gap's narrowing by carriers missed our check: for Si in β-Ga₂O₃ and Zn in GaAs, HSE06 gave only about 12% of that inferred from measurements, and the meta-GGAs about 5%. In our tests on F in ZnO and Al in Si, a cutoff of 620 eV with finer grids moved the meta-GGAs' change of gap, Fermi level and mass by at most 1%. For Al in 54 atoms of Si, a finer k-mesh moved HSE06's by 3%, 1% and under 1%. The array's shape matters. For 147 dopants in two shapes of cell, scaled to one concentration, r²SCAN's change of gap differed by a median of 0.012 eV (28% of it), and for one in ten by over 0.04 eV, or more than its own size. Between two shapes of cell, for 120 donors and acceptors in r²SCAN, the dopant's effect on the Fermi level differed by a median of 0.006 eV (2% of its depth), and for one in ten by over 0.04 eV (9%). Its effect on the mass differed by under 4% of the mass for nine in ten.", "r²SCAN, a meta-GGA": {"k_mesh": "3×3×3, through Γ", "spin": "It was run without spin.", "outcome": "Each dopant gives 1 free electron to the host's conduction band, or 7.7×10²⁰ cm⁻³.", "undoped_gap_eV": 1.746, "gap_change_eV": 0.039, "conduction_edge": {"shift_eV": 0.037, "weight_kept_percent": 98, "on_the_dopant_percent": 0.4}, "valence_edge": {"shift_eV": -0.002, "weight_kept_percent": 98, "on_the_dopant_percent": 0.0}, "free_electrons": {"with_the_dopant": {"fermi_level_above_the_conduction_edge_eV": 0.976, "fermi_level_above_the_valence_edge_eV": 2.761, "absorption_edge's_rise_eV": 1.017, "optical_mass_in_electron_masses": 0.394, "unscreened_plasma_energy_eV": 1.64}, "undoped_in_a_uniform_background": {"gap_change_eV": -0.001, "fermi_level_above_the_conduction_edge_eV": 1.003, "absorption_edge's_rise_eV": 1.003, "optical_mass_in_electron_masses": 0.389, "unscreened_plasma_energy_eV": 1.65}, "undoped_with_rigid_bands": {"fermi_level_above_the_conduction_edge_eV": 1.0, "absorption_edge's_rise_eV": 1.001, "optical_mass_in_electron_masses": 0.39, "optical_mass_by_axis": {"across c": 0.388, "along c": 0.394}, "unscreened_plasma_energy_eV": 1.65, "states_at_the_fermi_level_per_eV_cm3": 1.5e+21}}, "band_at_the_fermi_surface": {"slope_over_the_undoped_band's": 0.99, "with_only_the_seven_nearest_put_down_to_the_array": 0.99, "with_the_array's_own_slowing": 0.98, "weight_kept_percent": 98, "on_the_dopant_percent": 0.4, "on_the_replaced_atom_when_undoped_percent": 1.8}, "scattering_potential_for_electrons_eV_ang3": 38.0, "dopant's_own_levels": [{"shell": "d", "lies": "in the conduction band", "mean_eV": 4.3, "range_eV": [4.12, 4.39], "filled_percent": 0, "on_the_dopant_percent": 58}, {"shell": "d", "lies": "in the conduction band", "mean_eV": 4.95, "range_eV": [4.66, 5.22], "filled_percent": 0, "on_the_dopant_percent": 50}], "energies_looked_at_eV": [-1.1, 5.3]}, "TASK, a meta-GGA made for band gaps": {"k_mesh": "3×3×3, through Γ", "spin": "It was run without spin.", "outcome": "Each dopant gives 1 free electron to the host's conduction band, or 7.7×10²⁰ cm⁻³.", "undoped_gap_eV": 2.672, "gap_change_eV": 0.012, "conduction_edge": {"shift_eV": 0.008, "weight_kept_percent": 98, "on_the_dopant_percent": 0.4}, "valence_edge": {"shift_eV": -0.005, "weight_kept_percent": 98, "on_the_dopant_percent": 0.0}, "free_electrons": {"with_the_dopant": {"fermi_level_above_the_conduction_edge_eV": 0.903, "fermi_level_above_the_valence_edge_eV": 3.587, "absorption_edge's_rise_eV": 0.917, "optical_mass_in_electron_masses": 0.403, "unscreened_plasma_energy_eV": 1.62}, "undoped_in_a_uniform_background": {"gap_change_eV": -0.023, "fermi_level_above_the_conduction_edge_eV": 0.925, "absorption_edge's_rise_eV": 0.905, "optical_mass_in_electron_masses": 0.398, "unscreened_plasma_energy_eV": 1.63}, "undoped_with_rigid_bands": {"fermi_level_above_the_conduction_edge_eV": 0.918, "absorption_edge's_rise_eV": 0.921, "optical_mass_in_electron_masses": 0.401, "optical_mass_by_axis": {"across c": 0.396, "along c": 0.413}, "unscreened_plasma_energy_eV": 1.62, "states_at_the_fermi_level_per_eV_cm3": 1.5e+21}}, "band_at_the_fermi_surface": {"slope_over_the_undoped_band's": 1.0, "with_only_the_seven_nearest_put_down_to_the_array": 0.99, "with_the_array's_own_slowing": 0.99, "weight_kept_percent": 98, "on_the_dopant_percent": 0.4, "on_the_replaced_atom_when_undoped_percent": 1.7}, "scattering_potential_for_electrons_eV_ang3": 42.0, "dopant's_own_levels": [{"shell": "d", "lies": "in the conduction band", "mean_eV": 4.89, "range_eV": [4.78, 5.07], "filled_percent": 0, "on_the_dopant_percent": 60}, {"shell": "d", "lies": "in the conduction band", "mean_eV": 5.54, "range_eV": [5.37, 5.63], "filled_percent": 0, "on_the_dopant_percent": 65}], "energies_looked_at_eV": [-1.2, 6.2]}, "LAK, a meta-GGA made for gaps and bonding": {"k_mesh": "3×3×3, through Γ", "spin": "It was run without spin.", "outcome": "Each dopant gives 1 free electron to the host's conduction band, or 7.7×10²⁰ cm⁻³.", "undoped_gap_eV": 1.978, "gap_change_eV": 0.044, "conduction_edge": {"shift_eV": 0.043, "weight_kept_percent": 98, "on_the_dopant_percent": 0.4}, "valence_edge": {"shift_eV": -0.001, "weight_kept_percent": 98, "on_the_dopant_percent": 0.0}, "free_electrons": {"with_the_dopant": {"fermi_level_above_the_conduction_edge_eV": 0.948, "fermi_level_above_the_valence_edge_eV": 2.97, "absorption_edge's_rise_eV": 0.995, "optical_mass_in_electron_masses": 0.397, "unscreened_plasma_energy_eV": 1.63}, "undoped_in_a_uniform_background": {"gap_change_eV": 0.01, "fermi_level_above_the_conduction_edge_eV": 0.973, "absorption_edge's_rise_eV": 0.984, "optical_mass_in_electron_masses": 0.393, "unscreened_plasma_energy_eV": 1.64}, "undoped_with_rigid_bands": {"fermi_level_above_the_conduction_edge_eV": 0.971, "absorption_edge's_rise_eV": 0.973, "optical_mass_in_electron_masses": 0.393, "optical_mass_by_axis": {"across c": 0.39, "along c": 0.399}, "unscreened_plasma_energy_eV": 1.64, "states_at_the_fermi_level_per_eV_cm3": 1.5e+21}}, "band_at_the_fermi_surface": {"slope_over_the_undoped_band's": 0.99, "with_only_the_seven_nearest_put_down_to_the_array": 0.99, "with_the_array's_own_slowing": 0.98, "weight_kept_percent": 98, "on_the_dopant_percent": 0.4, "on_the_replaced_atom_when_undoped_percent": 1.8}, "scattering_potential_for_electrons_eV_ang3": 38.0, "dopant's_own_levels": [{"shell": "d", "lies": "in the conduction band", "mean_eV": 4.41, "range_eV": [4.27, 4.54], "filled_percent": 0, "on_the_dopant_percent": 61}, {"shell": "d", "lies": "in the conduction band", "mean_eV": 5.06, "range_eV": [4.82, 5.37], "filled_percent": 0, "on_the_dopant_percent": 62}], "energies_looked_at_eV": [-1.1, 5.5]}, "no_result": {"HSE06": "It wasn't run in this cell."}, "agreement": "The methods agree on the number of free carriers. At the undoped lattice the gap widens in r²SCAN, TASK and LAK. Against the rigid bands', the optical mass changes by no more than 8% in r²SCAN, TASK and LAK."}, "run_times": ["PBEsol relaxation of a doped cell in VASP, 6 runs (63 atoms): 428 to 1,454 s each on 8 vCPUs (AMD EPYC, Intel Xeon).", "r²SCAN relaxation of a doped cell in VASP, 14 runs (63 to 112 atoms): 669 to 7,456 s each on 32 vCPUs (AMD EPYC, Intel Xeon).", "r²SCAN bands of the doped cell in VASP (112 atoms): 1,822 s on 32 vCPUs (AMD EPYC).", "r²SCAN bands of the undoped cell in VASP (112 atoms): 1,329 s on 32 vCPUs (Intel Xeon).", "r²SCAN bands of the undoped cell with carriers in a uniform background in VASP (112 atoms): 1,928 s on 32 vCPUs (AMD EPYC).", "TASK bands of the doped cell in VASP (112 atoms): 2,755 s on 32 vCPUs (AMD EPYC).", "TASK bands of the undoped cell in VASP (112 atoms): 3,031 s on 32 vCPUs (AMD EPYC).", "TASK bands of the undoped cell with carriers in a uniform background in VASP (112 atoms): 2,335 s on 32 vCPUs (AMD EPYC).", "LAK bands of the doped cell in VASP (112 atoms): 1,526 s on 32 vCPUs (AMD EPYC).", "LAK bands of the undoped cell in VASP (112 atoms): 1,080 s on 32 vCPUs (Intel Xeon).", "LAK bands of the undoped cell with carriers in a uniform background in VASP (112 atoms): 1,717 s on 32 vCPUs (AMD EPYC).", "r²SCAN stress of the doped cell in VASP (112 atoms): 2,583 s on 32 vCPUs (AMD EPYC).", "r²SCAN stress of the undoped cell in VASP (112 atoms): 1,818 s on 32 vCPUs (AMD EPYC)."]}